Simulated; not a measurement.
{"formula": "YAl2", "space_group": "Fd-3m", "property": "a first look at the mean thermal expansion and, from orthorhombic up, each axis's", "method": {"name": "quasi-harmonic phonons in a learned potential, starting from the crystal as relaxed in r²SCAN", "program": "the learned potential PET-OMAD", "settings": {"potential": "PET-OMAD"}, "run_in": "PET-OMAD", "by_quantity": ["bulk modulus: PET-OMAD, Reuss's bound at 300 K, on a structure that the potential relaxed and DFT didn't", "Grüneisen parameter, linear thermal expansion: PET-OMAD, quasi-harmonic to first order, on a structure that the potential relaxed and DFT didn't, at 300 K", "heat capacity: PET-OMAD, quasi-harmonic to first order, at constant pressure, on a structure that the potential relaxed and DFT didn't, at 300 K", "mean linear thermal expansion: PET-OMAD, quasi-harmonic to first order, on a structure that the potential relaxed and DFT didn't"], "in_general": "The potential, not DFT, relaxes the crystal, whose phonons are calculated with it pulled and pushed. Grüneisen's relation gives the expansion, at the volume of 0 K. A potential's phonons can change erratically with strain. Which axis expands most is often wrong. The potential gives the forces and stresses. Our own scripts relax the crystal and take its compliance and force constants by finite differences, phonopy interpolates those, and the scripts sum over the modes.", "caveats": ["This first-order formula was chosen here over the full quasi-harmonic one because it matched measured expansions better, and this crystal may have been among those compared."]}, "values": {"mean_linear_thermal_expansion_at_300_K_by_a_learned_potential_in_10⁻⁶/K": 12.8, "mean_linear_thermal_expansion_from_300_to_1000_K_by_a_learned_potential_in_10⁻⁶/K": 13.6, "mean_Grüneisen_parameter_at_300_K_by_a_learned_potential": 1.45, "thermal_pressure_coefficient_at_300_K_by_a_learned_potential_in_MPa/K": 2.8, "Reuss_bulk_modulus_at_300_K_by_a_learned_potential_in_GPa": "71.6 (and 74.1 at 0 K without vibrations)", "heat_capacity_at_constant_pressure_at_300_K_by_a_learned_potential_in_J/(K·mol_of_atoms)": 23.5, "thermal_expansion_along_a_at_300_K_by_a_learned_potential_in_10⁻⁶/K": 12.8, "thermal_expansion_along_b_at_300_K_by_a_learned_potential_in_10⁻⁶/K": 12.8, "thermal_expansion_along_c_at_300_K_by_a_learned_potential_in_10⁻⁶/K": 12.8}, "structure": {"origin_choice": 2, "cell": {"a": 7.855}, "sites": [["Y", "8a", 0.125, 0.125, 0.125], ["Al", "16d", 0.5, 0.5, 0.5]], "relaxed_in": "r²SCAN", "starting_structure": "a calculated one from the Materials Project"}, "notes_on_the_results": {"notes": ["Thermal expansion, quasi-harmonic to first order, in the learned potential PET-OMAD, which learned PBEsol. The potential itself relaxed the crystal, to 19.77 Å³ per atom, and every value here is for that structure, which DFT didn't relax. The phonons are on a dense mesh, with the crystal pulled and pushed a little. It leaves out electrons, spins, defects, melting and other changes of phase, and any anharmonicity beyond the modes' shift with strain.", "At 300 K the mean linear coefficient is 12.8 × 10⁻⁶/K. The mean coefficient is 7.5 at 100 K, 11.6 at 200 K, 13.3 at 400 K, 13.5 at 500 K, 13.7 at 700 K, 13.8 at 1000 K and 13.8 at 1300 K, and averages 13.6 from 300 to 1000 K. The modes and the stiffness are kept as at 0 K, so a real crystal's coefficient usually rises further when hot.", "At 300 K the coefficient is the mean Grüneisen parameter, 1.45, times the heat capacity, 1.93 J/(K cm³), over three times the bulk modulus, 73.0 GPa by Reuss's bound, all at the volume that zero-point motion gives at 0 K. The first two multiply to the thermal pressure coefficient, by which the pressure rises at fixed volume: 2.80 MPa/K.", "The lowest third of the modes, at 119 cm⁻¹ on average and with 85% of their kinetic energy on Y, have a Grüneisen parameter of 1.35, and add 4.2 × 10⁻⁶/K to the mean coefficient. For the middle third (186 cm⁻¹, 88% on Al) those are 1.34 and 4.0, and for the highest (271 cm⁻¹, 97% on Al) 1.70 and 4.7.", "Zero-point motion changes the static crystal's volume by +0.60%, and warming to 300 K by a further +0.76%. That takes the bulk modulus from the static crystal's 74.1 GPa to 71.6. The heat capacity at 300 K is 23.1 J/(K·mol of atoms) at constant volume, and 23.5 at constant pressure."]}, "run_times": {"this_calculation": ["The learned potential PET-OMAD, relaxation (6 atoms): 14 s on 4 vCPUs (AMD EPYC).", "The learned potential PET-OMAD, relaxation, and quasi-harmonic phonons in supercells (6-atom unit cell): 49 s on 4 vCPUs (AMD EPYC).", "Together these used 4.2 vCPU-minutes."]}}